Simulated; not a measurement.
{"formula": "Ca4Zn2N", "space_group": "I4_1/amd", "property": "relaxed structure and formation energy", "method": {"name": "r²SCAN", "program": "dft", "known_error": "On alloys and other crystals with few anions or none in our tests, it missed measured formation enthalpies by 0.05 eV per atom and volumes by 1.5% on average. Its competing phases and elements may have used any of our builds. Put on one zero, their energies agreed within 0.13 meV per atom in nine of ten, but about one magnetic run in fifty ended in another state."}, "notes": ["A learned potential took the relaxation's first steps, and DFT finished it. No distortion of lower symmetry was looked for, except any that an order of spins or orbitals brings, so the crystal may be unstable against one.", "The hull is built from a list of measured and predicted phases of these elements, in the same method. Most of those were relaxed by a learned potential and then loosely by DFT, which in a few left the potential's cell as it was.", "The states at the Fermi level are averaged over about 0.1 eV.", "A label such as Ca1 counts that element's sites, in the structure's order.", "The formation energy is relative to fcc Ca, hcp Zn and N₂ molecules.", "Our list of phases has no other structure of this formula, so none was compared."], "caution": "Some of these results are doubtful; see the notes after them.", "structure": {"origin_choice": 2, "cell": {"a": 4.797, "c": 28.689}, "sites": [["Ca", "8e", 0, 0.25, 0.1247], ["Ca", "8e", 0, 0.25, 0.7929], ["Zn", "8e", 0, 0.25, 0.2809], ["N", "4a", 0, 0.75, 0.125]], "relaxed_in": "r²SCAN", "before_relaxation": {"source": "a calculated one, made by putting other elements into a structure from the Materials Project or the Crystallography Open Database and relaxing it with the learned potential PET-OMat", "space_group": "I4_1/amd", "origin_choice": 2, "cell": {"a": 4.857, "c": 28.589}, "sites": [["Ca", "8e", 0, 0.25, 0.1255], ["Ca", "8e", 0, 0.25, 0.7924], ["Zn", "8e", 0, 0.25, 0.2817], ["N", "4a", 0, 0.75, 0.125]]}}, "values": {"formation_energy_eV_per_atom": -0.485, "energy_above_hull_meV_per_atom": 43, "cohesive_energy_eV_per_atom": 2.78, "band_gap_eV": 0.0, "states_at_fermi_level_per_eV_per_atom": 0.46, "unenhanced_sommerfeld_coefficient_mJ_per_K2_per_mol_of_atoms": 1.08, "density_g_per_cm3": 3.07, "volume_Å3_per_atom": 23.58, "magnetic_order": "antiferromagnetic", "kind_of_order_is_decided_in_this_method": true, "net_moment_μB_per_formula_unit": 0.0, "dimensions_of_bonding": 3, "is_polar": false, "nearest_neighbours_Å": {"Ca–N": 2.36, "Zn–Zn": 2.98}, "neighbours": {"Ca1": "2 N at 2.40 Å (180° apart), 8 Ca (2 at 3.36, 2 at 3.37 and 4 at 3.39 Å) and 4 Zn (2 at 3.61 and 2 at 3.62 Å)", "Ca2": "1 N at 2.36 Å, 6 Zn (2 at 3.20 and 4 at 3.41 Å) and 6 Ca (2 at 3.36, 2 at 3.37 and 2 at 3.44 Å)", "Zn": "2 Zn at 2.98 Å and 10 Ca at 3.20 to 3.62 Å [cuboctahedron]", "N": "6 Ca (2 at 2.36 and 4 at 2.40 Å) [NCa₆ octahedron]"}, "lowest_mixture_of_other_formulas": [{"formula": "CaZn", "space_group": "Pnma", "share_of_atoms": 0.571, "formation_energy_eV_per_atom": -0.252, "structure_is_by_analogy": true}, {"formula": "Ca2N", "space_group": "R-3m", "share_of_atoms": 0.429, "formation_energy_eV_per_atom": -0.897, "structure_is_from": "the Materials Project"}], "energy_above_that_mixture_meV_per_atom": 43}, "notes_on_the_results": {"notes": ["Only some starts reach its moments, and DFT often gives such a metal moments that the real one lacks, so this one's may not be real.", "In its magnetic order, a distortion shifts atoms by up to 0.02 Å, which is averaged out in the structure that is given."]}, "run_times": {"relaxation_and_ground_state": ["The learned potential PET-MAD, first guess at the structure, which DFT may not use (14 atoms): 22 s on 4 vCPUs (Intel Xeon).", "r²SCAN single point, 10 runs: from 8 s (14 atoms, 100 k-points, light settings) to 4.6 min (28 atoms, 100 k-points, spin-polarised, light settings) on 4 vCPUs, summing to 11 min.", "r²SCAN single point (28 atoms, 100 k-points, spin-polarised, light settings): 4 s on one H100 GPU.", "r²SCAN single point, 2 runs: 11 s (14 atoms, 392 k-points) and 1.9 min (28 atoms, 196 k-points, spin-polarised) on 16 vCPUs (AMD EPYC).", "r²SCAN relaxation, 2 runs (14 atoms, 5 steps): 13 s (128 k-points) and 70 s (392 k-points) on 4 vCPUs (AMD EPYC).", "r²SCAN relaxation (14 atoms, 288 k-points, 6 steps): 14 s on 16 vCPUs (AMD EPYC).", "r²SCAN relaxation (28 atoms, 196 k-points, spin-polarised, 7 steps): 12 s on one H100 GPU.", "r²SCAN single point with band energies (28 atoms, 196 k-points, bands at 132 k-points, spin-polarised): 7.5 min on 16 vCPUs (Intel Xeon).", "Together these used 3.5 vCPU-hours and 15 s of an H100."]}}